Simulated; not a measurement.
{"formula": "Yb2SiO4(CO3)", "space_group": "P-1", "property": "effective masses", "method": {"name": "r²SCAN without spin–orbit coupling or phonons, as the bare bands' conductivity masses, averaged over each edge's carriers at 300 K", "program": "The DFT code and BoltzTraP2 26.3.1"}, "notes": ["A carrier's mass is the harmonic mean over directions.", "The distance to the next band is the least at one k-point, among the states within 0.1 eV of the edge.", "Spin–orbit coupling on its heavy atoms can change the masses markedly.", "The moments are held in their order, which a real crystal may have lost at 300 K. Another order, even of nearly the same energy, can halve or double a heavy mass.", "Values are capped at 50 mₑ. A heavier mass is only rough, and the interpolation's noise can make it far too light.", "The remaining notes are on the crystal's structure and ground state.", "r²SCAN binds trivalent Yb too weakly, by about 0.6 eV for each Yb atom beyond its usual error, and divalent YbCl₂ by 0.4, in our tests against measurement. It also puts Yb's filled 4f levels too high, which narrows the gap of a compound of divalent Yb or closes it.", "Beside the open 4f shell of trivalent Ce, Eu or Yb, the gap in r²SCAN usually opens at the 4f levels, and was 4 to 8 times too narrow in our tests on five oxides.", "r²SCAN can choose the wrong magnetic order, or give one to a crystal that really has none."], "caution": "Some of these results are doubtful; see the notes after them.", "values": {"electron_mass_mₑ": "over 50", "electron_masses_by_direction_mₑ": {"at 17° from b": "over 50", "at 22° from c": "over 50", "normal to the bc plane": "over 50"}, "electron_density_of_states_mass_mₑ": 31, "effective_density_of_conduction_states_at_300_K_per_cm3": 4.4e+21, "distance_to_the_next_conduction_band_of_its_spin_eV": 0.0, "hole_mass_mₑ": 13, "hole_masses_by_direction_mₑ": {"at 3° from b": 7.2, "at 16° from the normal to the bc plane": 17, "at 16° from c": 35}, "hole_density_of_states_mass_mₑ": 8.6, "effective_density_of_valence_states_at_300_K_per_cm3": 6.3e+20, "distance_to_the_next_valence_band_of_its_spin_eV": 0.05}, "structure": {"cell": {"a": 6.397, "b": 6.532, "c": 6.57, "alpha": 95.3, "beta": 116.23, "gamma": 93.2}, "sites": [["Yb", "2i", 0.2483, 0.0833, 0.3009], ["Yb", "2i", 0.2451, 0.3317, 0.8153], ["Si", "2i", 0.2351, 0.8417, 0.7564], ["C", "2i", 0.305, 0.5873, 0.2665], ["O", "2i", 0.0256, 0.2438, 0.4434], ["O", "2i", 0.1553, 0.7141, 0.2505], ["O", "2i", 0.1684, 0.0173, 0.9114], ["O", "2i", 0.233, 0.3991, 0.166], ["O", "2i", 0.3682, 0.6644, 0.9049], ["O", "2i", 0.3915, 0.9642, 0.6578], ["O", "2i", 0.4757, 0.3536, 0.6241]], "relaxed_in": "r²SCAN", "starting_structure": "a guess, made by putting other elements into another crystal's structure, and relaxing or resizing it with learned potentials"}, "ground_state": {"method": "r²SCAN", "program": "dft", "energy_above_hull_meV_per_atom": 0, "magnetic_order": "antiferromagnetic"}, "notes_on_the_results": {"notes": ["Electrons: 83 mₑ at 17° from b, 420 at 22° from c and 5500 normal to the bc plane, with a harmonic mean of 210. Their density-of-states mass, with all bands and valleys, is 31.5 mₑ. At the edge's own wavevector, the next band of its spin lies 0.02 eV higher. Among the states within 0.1 eV of the edge, that vertical distance falls to zero.", "The gap of these bands, 0.62 eV, is well under HSE06's, 4.33, so their edges may be other states than the real ones, or have other shapes.", "The magnetic cell is twice as large as the crystal's primitive cell. That folds the bands, so the next band can be the same one, brought from another wavevector."], "on_the_method": {"known_error": "We have no test on magnets or on bands as narrow as its electrons' and holes', whose masses depend strongly on the functional, and whose real carriers often hop as small polarons."}}, "run_times": {"this_property": ["r²SCAN single point with band energies, 8 runs (44 atoms, 108 k-points, spin-polarised): from 2.3 min (bands at 61 k-points) to 8.3 min (bands at 147 k-points) on 16 vCPUs (Intel Xeon), summing to 39 min.", "BoltzTraP2, band interpolation and Boltzmann transport (44 atoms, 26 bands, 315 irreducible k-points): 9 s on 4 vCPUs (AMD EPYC).", "Together these used 10 vCPU-hours."]}}